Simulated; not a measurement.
{"formula": "Mo5B2As", "space_group": "I4/mcm", "property": "optical response and colour of a metal", "method": {"name": "r²SCAN", "program": "dft", "known_error": "In our tests on 21 metals, its reflectance near 633 nm missed the measured one by 4 percentage points in the median, but by 19 to 28 in copper, TiN and AuAl₂, and in an earlier test by 38 in VN."}, "notes": ["The spectrum is that of independent particles, without local fields or spin–orbit coupling. The free electrons' damping isn't calculated, but taken as 0.1 eV. The transitions between bands are smeared by 0.1 eV, and their lifetimes, which would smooth peaks and dips, are left out.", "A reflectance is a flat surface's at normal incidence, and the colour is that of its mirror reflection in daylight. They and ε are means over polarisations. The film is free-standing and has that mean ε, and the sunlight is AM1.5G. The sphere is far smaller than the wavelength, and a value for a range is a mean over photon energy. The dip is the lowest clear local minimum from 390 to 750 nm, and its place is only rough.", "The lowest plasmon is taken as the first energy at which ε₁ rises through zero with an ε₂ under 2, or under 5 if that zero is sharp."], "values": {"unscreened_plasma_energy_of_free_electrons_eV": 4.76, "polarisation_of_plasmon_and_onset": "none, as they are those of the mean ε", "lowest_plasmon_eV": null, "interband_onset_eV": null, "reflectance_percent": {"450 nm": 50, "550 nm": 57, "633 nm": 65, "650 nm": 68}, "permittivity_at_633_nm": {"ε1": -10, "ε2": 16}, "dip_in_reflectance": {"wavelength_nm": 400, "reflectance_percent": 44}, "interband_ε2": {"0.5 eV": 154, "0.75 eV": 85, "1 eV": 59, "1.25 eV": 48, "1.5 eV": 27, "2 eV": 16, "3 eV": 13, "5 eV": 14}, "plasmonic_quality_−ε1/ε2_at_633_nm": 0.64, "colour_CIELAB": {"L*": 81, "a*": 1, "b*": 8, "C*": 8}, "sunlight_absorbed_by_an_opaque_piece_percent": 31, "daylight_through_a_10_nm_film_percent": 25, "width_of_hyperbolic_range_eV": 0.0, "absorption_of_a_small_sphere_in_water_um2_per_um3": {"400 to 700 nm": 17, "700 to 1350 nm": 2.8}, "mean_interband_ε2_from_800_to_2500_nm": 68}, "structure": {"cell": {"a": 6.057, "c": 11.187}, "sites": [["Mo", "4c", 0, 0, 0], ["Mo", "16l", 0.1615, 0.6615, 0.1366], ["B", "8h", 0.3775, 0.8775, 0], ["As", "4a", 0, 0, 0.25]], "relaxed_in": "r²SCAN", "starting_structure": "a calculated one from the Alexandria database"}, "ground_state": {"method": "r²SCAN", "program": "dft", "energy_above_hull_meV_per_atom": 53, "magnetic_order": "none"}, "notes_on_the_results": {"notes": ["The free electrons' plasma energy is 4.76 eV (4.8 across c and 4.7 along c). The mean ε₁ first rises through zero at 2.92 eV, but with an ε₂ of 13 that is too damped to count as a plasmon. The mean ε has no plasmon up to 24 eV.", "The mean ε₂ of the transitions between bands is already over 1 at 0.3 eV, the lowest energy that is looked at, so no onset is given.", "At 633 nm, depending on the polarisation, it reflects 67% across c and 62% along c, a contrast of 6 points by the unrounded values.", "The absorption of a small sphere of it in water has no strong, clear peak between 0.5 and 5 eV, but rises to 38 μm² per μm³ by 5 eV. The sphere's plasmon needs ε₁ near −3.5 and a small ε₂.", "From 4.58 eV to 5.00 eV, ε₁ is negative for one polarisation and positive for another, and that is the widest of several such stretches. But to count as hyperbolic it has to be larger in size than ε₂ in both, and no such range is 0.05 eV wide. Within that stretch it comes nearest at 4.72 eV, where ε is −0.99 + 14i across c and 2.2 + 13i along c."]}, "run_times": {"this_property": ["r²SCAN single point with independent-particle optics (16 atoms, 288 k-points, 144-point k-mesh for the optics, 209 bands, k·p interpolation between the k-points): 94 s on 4 vCPUs (AMD EPYC)."]}}